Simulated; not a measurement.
{"formula": "Zn2Ga2Al3", "space_group": "C2/m", "property": "relaxed structure and formation energy", "method": {"name": "r²SCAN", "program": "dft", "known_error": "On alloys and other crystals with few anions or none in our tests, it missed measured formation enthalpies by 0.05 eV per atom and volumes by 1.5% on average. Its competing phases and elements may have used any of our builds. Put on one zero, their energies agreed within 0.13 meV per atom in nine of ten, but about one magnetic run in fifty ended in another state."}, "notes": ["The hull is built from a list of measured and predicted phases of these elements, in the same method. Most of those were relaxed by a learned potential and then loosely by DFT, which in a few left the potential's cell as it was.", "The states at the Fermi level are averaged over about 0.1 eV.", "A label such as Al1 counts that element's sites, in the structure's order.", "The formation energy is relative to hcp Zn, α-Ga and fcc Al.", "Our list of phases has no other structure of this formula, so none was compared."], "structure": {"cell": {"a": 12.332, "b": 2.842, "c": 6.809, "beta": 111.07}, "sites": [["Zn", "4i", 0.4237, 0, 0.2736], ["Ga", "4i", 0.1353, 0, 0.4275], ["Al", "2a", 0, 0, 0], ["Al", "4i", 0.284, 0, 0.8515]], "relaxed_in": "r²SCAN", "before_relaxation": {"source": "a calculated one from the Alexandria database", "space_group": "C2/m", "cell": {"a": 12.726, "b": 3.067, "c": 6.382, "beta": 108.5}, "sites": [["Zn", "4i", 0.4277, 0, 0.2796], ["Ga", "4i", 0.1393, 0, 0.4322], ["Al", "2a", 0, 0, 0], ["Al", "4i", 0.2866, 0, 0.8565]]}}, "values": {"formation_energy_eV_per_atom": 0.069, "energy_above_hull_meV_per_atom": 69, "cohesive_energy_eV_per_atom": 2.7, "band_gap_eV": 0.0, "states_at_fermi_level_per_eV_per_atom": 0.34, "unenhanced_sommerfeld_coefficient_mJ_per_K2_per_mol_of_atoms": 0.8, "density_g_per_cm3": 5.24, "volume_Å3_per_atom": 15.91, "magnetic_order": "none", "dimensions_of_bonding": 3, "is_polar": false, "nearest_neighbours_Å": {"Zn–Al": 2.76, "Zn–Ga": 2.79}, "neighbours": {"Zn": "5 Al (2 at 2.76, 1 at 2.77 and 2 at 2.78 Å), 4 Ga (2 at 2.79 and 2 at 2.82 Å) and 3 Zn (2 at 2.84 and 1 at 2.98 Å) [cuboctahedron]", "Ga": "4 Zn (2 at 2.79 and 2 at 2.82 Å), 4 Al (1 at 2.79, 1 at 2.81 and 2 at 2.82 Å) and 4 Ga (2 at 2.84 and 2 at 3.00 Å) [cuboctahedron]", "Al1": "4 Zn at 2.76 Å, 2 Ga at 2.79 Å and 6 Al (2 at 2.84 and 4 at 2.86 Å) [cuboctahedron]", "Al2": "3 Zn (1 at 2.77 and 2 at 2.78 Å), 3 Ga (1 at 2.81 and 2 at 2.82 Å) and 6 Al (2 at 2.83, 2 at 2.84 and 2 at 2.86 Å) [cuboctahedron]"}, "lowest_mixture_of_other_formulas": [{"formula": "Al", "share_of_atoms": 0.429}, {"formula": "Ga", "share_of_atoms": 0.286}, {"formula": "Zn", "share_of_atoms": 0.286}], "energy_above_that_mixture_meV_per_atom": 69}, "notes_on_the_results": {"notes": ["DFT reaches this structure both by itself and after a learned potential has taken the relaxation's first steps. No distortion of lower symmetry was looked for, except any that an order of spins or orbitals brings, so the crystal may be unstable against one.", "No moments survive from a start with parallel spins."]}, "run_times": {"relaxation_and_ground_state": ["The learned potential PET-MAD, first guess at the structure, which DFT may not use (7 atoms): 11 s on 4 vCPUs (Intel Xeon).", "r²SCAN single point, 4 runs (7 atoms): from 7 s (80 k-points, spin-polarised) to 10 s (288 k-points, spin-polarised, light settings) on 4 vCPUs (AMD EPYC), summing to 33 s.", "r²SCAN single point (7 atoms, 864 k-points): 12 s on 16 vCPUs (Intel Xeon).", "r²SCAN relaxation, 3 runs (7 atoms): from 12 s (384 k-points, 10 steps) to 15 s (864 k-points, 7 steps) on 16 vCPUs (AMD EPYC), summing to 42 s.", "r²SCAN relaxation (7 atoms, 135 k-points, 9 steps): 14 s on 4 vCPUs (AMD EPYC).", "r²SCAN single point with band energies (7 atoms, 450 k-points, bands at 514 k-points): 9 s on 16 vCPUs (AMD EPYC).", "Together these used 21 vCPU-minutes."]}}